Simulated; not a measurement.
{"series": "Core levels after adsorption of APTES on amorphous SiO₂", "what_changes": "how the surface is ended", "about": "These values are gathered from the members' own records, and the series may have further members that aren't given here. A pair of members is compared in the methods that have both. The methods disagree on it if two put it in opposite orders, each by more than any stated margin, and it's otherwise too close to tell if one is within that margin. Signs are counted likewise. A percentage is null where the mean size is within the margin. Agreement between methods doesn't show that they're right.", "quantities": [{"quantity": "Si 2p3/2 binding energy from the clean face's vacuum level, in eV", "methods_and_checks": ["Plane-wave PAW DFT in VASP 6.6.1, as the difference of total energies with and without a core hole, corrected on a surface for the hole's periodic images. Each functional takes the same structure, which r²SCAN+rVV10 in our DFT code relaxed, mostly from a learned potential's proposal. Each element's binding energies are tied to one measured line, so the functionals' agreement on their size shows little, and it's their changes between members that test them. The runs have a frozen core, and on our test molecules r²SCAN's 2p shifts of Al, Si, P and S were on average 6 to 7% larger than all-electron PySCF's, by up to 0.6 eV, and some metals' were off by as large a share or more. A small shift whose initial- and final-state parts nearly cancel can be off by a larger one. A member with unlike atoms of an element gives the sort that its note names. Unless the quantity names an element, that atom can be of another element from one member to the next, as the one that binds comes first. Outside metals each face has its own zero, its vacuum level, so a change of binding energy between faces includes that of their potentials, and spectra wouldn't show it as it stands. Members can differ in their site and coverage, and their own records have the known errors."], "members": [{"member": "amorphous SiO₂ with 4.1 Si–CH₃ per nm²", "note": "2p3/2 of Si in APTES (which has no bond to the surface), bonded to 3 O and C; its sort is unchecked against measurements", "r²SCAN": 106.41, "HSE06": 106.45, "PBEsol": 106.26}, {"member": "amorphous SiO₂ with 4.1 F per nm²", "note": "2p3/2 of Si in APTES, bonded to 3 O and C; its sort is unchecked against measurements", "r²SCAN": 107.56, "HSE06": 107.61, "PBEsol": 107.4}, {"member": "amorphous SiO₂ with 4.1 OH per nm²", "note": "2p3/2 of Si in APTES (which has no bond to the surface), bonded to 3 O and C; its sort is unchecked against measurements", "r²SCAN": 107.6, "HSE06": 107.65, "PBEsol": 107.45}, {"member": "dried amorphous SiO₂, with strained, exposed Si and 1.4 free OH per nm²", "note": "2p3/2 of Si in APTES, bonded to 3 O and C; its sort is unchecked against measurements", "r²SCAN": 107.78, "HSE06": 107.83, "PBEsol": 107.62}], "agreement": {"margin": 0.1, "all methods": {"on_each_member's_sign": {"agree": 4, "disagree": 0}, "on_each_pair's_order": {"agree": 5, "disagree": 0, "too_close_to_tell": 1}}, "HSE06 against r²SCAN": {"on_each_member's_sign": {"agree": 4, "disagree": 0}, "on_each_pair's_order": {"agree": 5, "disagree": 0, "too_close_to_tell": 1}, "mean_difference": 0.0475, "mean_absolute_difference_as_percent_of_the_mean_size": 0.0, "mean_absolute_difference_in_changes_between_members_as_percent_of_their_mean_size": 0.7}, "PBEsol against r²SCAN": {"on_each_member's_sign": {"agree": 4, "disagree": 0}, "on_each_pair's_order": {"agree": 5, "disagree": 0, "too_close_to_tell": 1}, "mean_difference": -0.155, "mean_absolute_difference_as_percent_of_the_mean_size": 0.1, "mean_absolute_difference_in_changes_between_members_as_percent_of_their_mean_size": 1.0}}}, {"quantity": "shift from free APTES's Si bonded to 3 O and C, in eV", "methods_and_checks": ["Plane-wave PAW DFT in VASP 6.6.1, as the difference of total energies with and without a core hole, corrected on a surface for the hole's periodic images. Each functional takes the same structure, which r²SCAN+rVV10 in our DFT code relaxed, mostly from a learned potential's proposal. Each element's binding energies are tied to one measured line, so the functionals' agreement on their size shows little, and it's their changes between members that test them. The runs have a frozen core, and on our test molecules r²SCAN's 2p shifts of Al, Si, P and S were on average 6 to 7% larger than all-electron PySCF's, by up to 0.6 eV, and some metals' were off by as large a share or more. A small shift whose initial- and final-state parts nearly cancel can be off by a larger one. A member with unlike atoms of an element gives the sort that its note names. Unless the quantity names an element, that atom can be of another element from one member to the next, as the one that binds comes first. Outside metals each face has its own zero, its vacuum level, so a change of binding energy between faces includes that of their potentials, and spectra wouldn't show it as it stands. Members can differ in their site and coverage, and their own records have the known errors."], "members": [{"member": "amorphous SiO₂ with 4.1 Si–CH₃ per nm²", "note": "2p3/2 of Si in APTES (which has no bond to the surface), bonded to 3 O and C; counted from free APTES's Si bonded to 3 O and C; its sort is unchecked against measurements", "r²SCAN": -0.43, "HSE06": -0.43, "PBEsol": -0.48}, {"member": "amorphous SiO₂ with 4.1 F per nm²", "note": "2p3/2 of Si in APTES, bonded to 3 O and C; counted from free APTES's Si bonded to 3 O and C; its sort is unchecked against measurements", "r²SCAN": 0.72, "HSE06": 0.73, "PBEsol": 0.66}, {"member": "amorphous SiO₂ with 4.1 OH per nm²", "note": "2p3/2 of Si in APTES (which has no bond to the surface), bonded to 3 O and C; counted from free APTES's Si bonded to 3 O and C; its sort is unchecked against measurements", "r²SCAN": 0.77, "HSE06": 0.78, "PBEsol": 0.71}, {"member": "dried amorphous SiO₂, with strained, exposed Si and 1.4 free OH per nm²", "note": "2p3/2 of Si in APTES, bonded to 3 O and C; counted from free APTES's Si bonded to 3 O and C; its sort is unchecked against measurements", "r²SCAN": 0.94, "HSE06": 0.95, "PBEsol": 0.89}], "agreement": {"margin": 0.1, "all methods": {"on_each_member's_sign": {"agree": 4, "disagree": 0}, "on_each_pair's_order": {"agree": 5, "disagree": 0, "too_close_to_tell": 1}}, "HSE06 against r²SCAN": {"on_each_member's_sign": {"agree": 4, "disagree": 0}, "on_each_pair's_order": {"agree": 5, "disagree": 0, "too_close_to_tell": 1}, "mean_difference": 0.0075, "mean_absolute_difference_as_percent_of_the_mean_size": 1.0, "mean_absolute_difference_in_changes_between_members_as_percent_of_their_mean_size": 0.7}, "PBEsol against r²SCAN": {"on_each_member's_sign": {"agree": 4, "disagree": 0}, "on_each_pair's_order": {"agree": 5, "disagree": 0, "too_close_to_tell": 1}, "mean_difference": -0.055, "mean_absolute_difference_as_percent_of_the_mean_size": 7.7, "mean_absolute_difference_in_changes_between_members_as_percent_of_their_mean_size": 1.0}}}, {"quantity": "O 1s binding energy from the clean face's vacuum level, in eV", "methods_and_checks": ["Plane-wave PAW DFT in VASP 6.6.1, as the difference of total energies with and without a core hole, corrected on a surface for the hole's periodic images. Each functional takes the same structure, which r²SCAN+rVV10 in our DFT code relaxed, mostly from a learned potential's proposal. Each element's binding energies are tied to one measured line, so the functionals' agreement on their size shows little, and it's their changes between members that test them. The runs have a frozen core, and on our test molecules r²SCAN's 2p shifts of Al, Si, P and S were on average 6 to 7% larger than all-electron PySCF's, by up to 0.6 eV, and some metals' were off by as large a share or more. A small shift whose initial- and final-state parts nearly cancel can be off by a larger one. A member with unlike atoms of an element gives the sort that its note names. Unless the quantity names an element, that atom can be of another element from one member to the next, as the one that binds comes first. Outside metals each face has its own zero, its vacuum level, so a change of binding energy between faces includes that of their potentials, and spectra wouldn't show it as it stands. Members can differ in their site and coverage, and their own records have the known errors."], "members": [{"member": "amorphous SiO₂ with 4.1 Si–CH₃ per nm²", "note": "1s of O in APTES (which has no bond to the surface), bonded to C and Si; its sort is unchecked against measurements", "r²SCAN": 536.94, "HSE06": 536.92, "PBEsol": 537.0}, {"member": "amorphous SiO₂ with 4.1 F per nm²", "note": "1s of O in APTES, bonded to C and Si; its sort is unchecked against measurements", "r²SCAN": 538.0, "HSE06": 537.98, "PBEsol": 538.03}, {"member": "amorphous SiO₂ with 4.1 OH per nm²", "note": "1s of O in APTES (which has no bond to the surface), bonded to C and Si; the mean of 2 at 537.73 and 1 at 538.32 in r²SCAN; its sort is unchecked against measurements", "r²SCAN": 537.93, "HSE06": 537.9, "PBEsol": 537.97}, {"member": "dried amorphous SiO₂, with strained, exposed Si and 1.4 free OH per nm²", "note": "1s of O in APTES, bonded to C and Si; its sort is unchecked against measurements", "r²SCAN": 538.19, "HSE06": 538.17, "PBEsol": 538.24}], "agreement": {"margin": 0.1, "all methods": {"on_each_member's_sign": {"agree": 4, "disagree": 0}, "on_each_pair's_order": {"agree": 5, "disagree": 0, "too_close_to_tell": 1}}, "HSE06 against r²SCAN": {"on_each_member's_sign": {"agree": 4, "disagree": 0}, "on_each_pair's_order": {"agree": 5, "disagree": 0, "too_close_to_tell": 1}, "mean_difference": -0.0225, "mean_absolute_difference_as_percent_of_the_mean_size": 0.0, "mean_absolute_difference_in_changes_between_members_as_percent_of_their_mean_size": 0.8}, "PBEsol against r²SCAN": {"on_each_member's_sign": {"agree": 4, "disagree": 0}, "on_each_pair's_order": {"agree": 5, "disagree": 0, "too_close_to_tell": 1}, "mean_difference": 0.045, "mean_absolute_difference_as_percent_of_the_mean_size": 0.0, "mean_absolute_difference_in_changes_between_members_as_percent_of_their_mean_size": 2.6}}}, {"quantity": "shift from free APTES's O bonded to C and Si, in eV", "methods_and_checks": ["Plane-wave PAW DFT in VASP 6.6.1, as the difference of total energies with and without a core hole, corrected on a surface for the hole's periodic images. Each functional takes the same structure, which r²SCAN+rVV10 in our DFT code relaxed, mostly from a learned potential's proposal. Each element's binding energies are tied to one measured line, so the functionals' agreement on their size shows little, and it's their changes between members that test them. The runs have a frozen core, and on our test molecules r²SCAN's 2p shifts of Al, Si, P and S were on average 6 to 7% larger than all-electron PySCF's, by up to 0.6 eV, and some metals' were off by as large a share or more. A small shift whose initial- and final-state parts nearly cancel can be off by a larger one. A member with unlike atoms of an element gives the sort that its note names. Unless the quantity names an element, that atom can be of another element from one member to the next, as the one that binds comes first. Outside metals each face has its own zero, its vacuum level, so a change of binding energy between faces includes that of their potentials, and spectra wouldn't show it as it stands. Members can differ in their site and coverage, and their own records have the known errors."], "members": [{"member": "amorphous SiO₂ with 4.1 Si–CH₃ per nm²", "note": "1s of O in APTES (which has no bond to the surface), bonded to C and Si; counted from free APTES's O bonded to C and Si; its sort is unchecked against measurements", "r²SCAN": -0.37, "HSE06": -0.37, "PBEsol": -0.4}, {"member": "amorphous SiO₂ with 4.1 F per nm²", "note": "1s of O in APTES, bonded to C and Si; counted from free APTES's O bonded to C and Si; its sort is unchecked against measurements", "r²SCAN": 0.69, "HSE06": 0.7, "PBEsol": 0.62}, {"member": "amorphous SiO₂ with 4.1 OH per nm²", "note": "1s of O in APTES (which has no bond to the surface), bonded to C and Si; the mean of 2 at 0.42 and 1 at 1.01 in r²SCAN; counted from free APTES's O bonded to C and Si; its sort is unchecked against measurements", "r²SCAN": 0.61, "HSE06": 0.62, "PBEsol": 0.56}, {"member": "dried amorphous SiO₂, with strained, exposed Si and 1.4 free OH per nm²", "note": "1s of O in APTES, bonded to C and Si; counted from free APTES's O bonded to C and Si; its sort is unchecked against measurements", "r²SCAN": 0.87, "HSE06": 0.89, "PBEsol": 0.83}], "agreement": {"margin": 0.1, "all methods": {"on_each_member's_sign": {"agree": 4, "disagree": 0}, "on_each_pair's_order": {"agree": 5, "disagree": 0, "too_close_to_tell": 1}}, "HSE06 against r²SCAN": {"on_each_member's_sign": {"agree": 4, "disagree": 0}, "on_each_pair's_order": {"agree": 5, "disagree": 0, "too_close_to_tell": 1}, "mean_difference": 0.01, "mean_absolute_difference_as_percent_of_the_mean_size": 1.6, "mean_absolute_difference_in_changes_between_members_as_percent_of_their_mean_size": 1.6}, "PBEsol against r²SCAN": {"on_each_member's_sign": {"agree": 4, "disagree": 0}, "on_each_pair's_order": {"agree": 5, "disagree": 0, "too_close_to_tell": 1}, "mean_difference": -0.0475, "mean_absolute_difference_as_percent_of_the_mean_size": 7.5, "mean_absolute_difference_in_changes_between_members_as_percent_of_their_mean_size": 3.4}}}, {"quantity": "N 1s binding energy from the clean face's vacuum level, in eV", "methods_and_checks": ["Plane-wave PAW DFT in VASP 6.6.1, as the difference of total energies with and without a core hole, corrected on a surface for the hole's periodic images. Each functional takes the same structure, which r²SCAN+rVV10 in our DFT code relaxed, mostly from a learned potential's proposal. Each element's binding energies are tied to one measured line, so the functionals' agreement on their size shows little, and it's their changes between members that test them. The runs have a frozen core, and on our test molecules r²SCAN's 2p shifts of Al, Si, P and S were on average 6 to 7% larger than all-electron PySCF's, by up to 0.6 eV, and some metals' were off by as large a share or more. A small shift whose initial- and final-state parts nearly cancel can be off by a larger one. A member with unlike atoms of an element gives the sort that its note names. Unless the quantity names an element, that atom can be of another element from one member to the next, as the one that binds comes first. Outside metals each face has its own zero, its vacuum level, so a change of binding energy between faces includes that of their potentials, and spectra wouldn't show it as it stands. Members can differ in their site and coverage, and their own records have the known errors."], "members": [{"member": "amorphous SiO₂ with 4.1 Si–CH₃ per nm²", "note": "1s of N in APTES (which has no bond to the surface), bonded to 2 H and C; its sort is unchecked against measurements", "r²SCAN": 403.35, "HSE06": 403.36, "PBEsol": 403.33}, {"member": "amorphous SiO₂ with 4.1 F per nm²", "note": "1s of N in APTES, bonded to 2 H and C, and to Si of the surface; its sort is unchecked against measurements", "r²SCAN": 406.26, "HSE06": 406.32, "PBEsol": 406.22}, {"member": "amorphous SiO₂ with 4.1 OH per nm²", "note": "1s of N in APTES (which has no bond to the surface), bonded to 2 H and C; its sort is unchecked against measurements", "r²SCAN": 405.07, "HSE06": 405.1, "PBEsol": 405.05}, {"member": "dried amorphous SiO₂, with strained, exposed Si and 1.4 free OH per nm²", "note": "1s of N in APTES, bonded to 2 H and C, and to Si of the surface; its sort is unchecked against measurements", "r²SCAN": 406.95, "HSE06": 407.02, "PBEsol": 406.91}], "agreement": {"margin": 0.1, "all methods": {"on_each_member's_sign": {"agree": 4, "disagree": 0}, "on_each_pair's_order": {"agree": 6, "disagree": 0}}, "HSE06 against r²SCAN": {"on_each_member's_sign": {"agree": 4, "disagree": 0}, "on_each_pair's_order": {"agree": 6, "disagree": 0}, "mean_difference": 0.0425, "mean_absolute_difference_as_percent_of_the_mean_size": 0.0, "mean_absolute_difference_in_changes_between_members_as_percent_of_their_mean_size": 1.8}, "PBEsol against r²SCAN": {"on_each_member's_sign": {"agree": 4, "disagree": 0}, "on_each_pair's_order": {"agree": 6, "disagree": 0}, "mean_difference": -0.03, "mean_absolute_difference_as_percent_of_the_mean_size": 0.0, "mean_absolute_difference_in_changes_between_members_as_percent_of_their_mean_size": 0.7}}}, {"quantity": "shift from free APTES's N bonded to 2 H and C, in eV", "methods_and_checks": ["Plane-wave PAW DFT in VASP 6.6.1, as the difference of total energies with and without a core hole, corrected on a surface for the hole's periodic images. Each functional takes the same structure, which r²SCAN+rVV10 in our DFT code relaxed, mostly from a learned potential's proposal. Each element's binding energies are tied to one measured line, so the functionals' agreement on their size shows little, and it's their changes between members that test them. The runs have a frozen core, and on our test molecules r²SCAN's 2p shifts of Al, Si, P and S were on average 6 to 7% larger than all-electron PySCF's, by up to 0.6 eV, and some metals' were off by as large a share or more. A small shift whose initial- and final-state parts nearly cancel can be off by a larger one. A member with unlike atoms of an element gives the sort that its note names. Unless the quantity names an element, that atom can be of another element from one member to the next, as the one that binds comes first. Outside metals each face has its own zero, its vacuum level, so a change of binding energy between faces includes that of their potentials, and spectra wouldn't show it as it stands. Members can differ in their site and coverage, and their own records have the known errors."], "members": [{"member": "amorphous SiO₂ with 4.1 Si–CH₃ per nm²", "note": "1s of N in APTES (which has no bond to the surface), bonded to 2 H and C; counted from free APTES's N bonded to 2 H and C; its sort is unchecked against measurements", "r²SCAN": -1.21, "HSE06": -1.21, "PBEsol": -1.27}, {"member": "amorphous SiO₂ with 4.1 F per nm²", "note": "1s of N in APTES, bonded to 2 H and C, and to Si of the surface; counted from free APTES's N bonded to 2 H and C; its sort is unchecked against measurements", "r²SCAN": 1.7, "HSE06": 1.76, "PBEsol": 1.61}, {"member": "amorphous SiO₂ with 4.1 OH per nm²", "note": "1s of N in APTES (which has no bond to the surface), bonded to 2 H and C; counted from free APTES's N bonded to 2 H and C; its sort is unchecked against measurements", "r²SCAN": 0.51, "HSE06": 0.54, "PBEsol": 0.45}, {"member": "dried amorphous SiO₂, with strained, exposed Si and 1.4 free OH per nm²", "note": "1s of N in APTES, bonded to 2 H and C, and to Si of the surface; counted from free APTES's N bonded to 2 H and C; its sort is unchecked against measurements", "r²SCAN": 2.39, "HSE06": 2.46, "PBEsol": 2.3}], "agreement": {"margin": 0.1, "all methods": {"on_each_member's_sign": {"agree": 4, "disagree": 0}, "on_each_pair's_order": {"agree": 6, "disagree": 0}}, "HSE06 against r²SCAN": {"on_each_member's_sign": {"agree": 4, "disagree": 0}, "on_each_pair's_order": {"agree": 6, "disagree": 0}, "mean_difference": 0.04, "mean_absolute_difference_as_percent_of_the_mean_size": 2.8, "mean_absolute_difference_in_changes_between_members_as_percent_of_their_mean_size": 2.0}, "PBEsol against r²SCAN": {"on_each_member's_sign": {"agree": 4, "disagree": 0}, "on_each_pair's_order": {"agree": 6, "disagree": 0}, "mean_difference": -0.075, "mean_absolute_difference_as_percent_of_the_mean_size": 5.2, "mean_absolute_difference_in_changes_between_members_as_percent_of_their_mean_size": 1.0}}}, {"quantity": "C 1s binding energy from the clean face's vacuum level, in eV", "methods_and_checks": ["Plane-wave PAW DFT in VASP 6.6.1, as the difference of total energies with and without a core hole, corrected on a surface for the hole's periodic images. Each functional takes the same structure, which r²SCAN+rVV10 in our DFT code relaxed, mostly from a learned potential's proposal. Each element's binding energies are tied to one measured line, so the functionals' agreement on their size shows little, and it's their changes between members that test them. The runs have a frozen core, and on our test molecules r²SCAN's 2p shifts of Al, Si, P and S were on average 6 to 7% larger than all-electron PySCF's, by up to 0.6 eV, and some metals' were off by as large a share or more. A small shift whose initial- and final-state parts nearly cancel can be off by a larger one. A member with unlike atoms of an element gives the sort that its note names. Unless the quantity names an element, that atom can be of another element from one member to the next, as the one that binds comes first. Outside metals each face has its own zero, its vacuum level, so a change of binding energy between faces includes that of their potentials, and spectra wouldn't show it as it stands. Members can differ in their site and coverage, and their own records have the known errors."], "members": [{"member": "amorphous SiO₂ with 4.1 Si–CH₃ per nm²", "note": "1s of C in APTES (which has no bond to the surface), bonded to 2 H, C and Si; its sort is unchecked against measurements", "r²SCAN": 288.81, "HSE06": 288.86, "PBEsol": 288.87}, {"member": "amorphous SiO₂ with 4.1 F per nm²", "note": "1s of C in APTES, bonded to 2 H, N and C; its sort is unchecked against measurements", "r²SCAN": 291.89, "HSE06": 291.96, "PBEsol": 291.83}, {"member": "amorphous SiO₂ with 4.1 OH per nm²", "note": "1s of C in APTES (which has no bond to the surface), bonded to 2 H, O and C; the mean of 1 at 291.91 and 2 at 292.49 in r²SCAN; its sort is unchecked against measurements", "r²SCAN": 292.3, "HSE06": 292.34, "PBEsol": 292.22}, {"member": "dried amorphous SiO₂, with strained, exposed Si and 1.4 free OH per nm²", "note": "1s of C in APTES, bonded to 2 H, O and C; its sort is unchecked against measurements", "r²SCAN": 292.63, "HSE06": 292.68, "PBEsol": 292.56}]}, {"quantity": "shift from free APTES's C bonded to 2 H, C and Si, in eV", "methods_and_checks": ["Plane-wave PAW DFT in VASP 6.6.1, as the difference of total energies with and without a core hole, corrected on a surface for the hole's periodic images. Each functional takes the same structure, which r²SCAN+rVV10 in our DFT code relaxed, mostly from a learned potential's proposal. Each element's binding energies are tied to one measured line, so the functionals' agreement on their size shows little, and it's their changes between members that test them. The runs have a frozen core, and on our test molecules r²SCAN's 2p shifts of Al, Si, P and S were on average 6 to 7% larger than all-electron PySCF's, by up to 0.6 eV, and some metals' were off by as large a share or more. A small shift whose initial- and final-state parts nearly cancel can be off by a larger one. A member with unlike atoms of an element gives the sort that its note names. Unless the quantity names an element, that atom can be of another element from one member to the next, as the one that binds comes first. Outside metals each face has its own zero, its vacuum level, so a change of binding energy between faces includes that of their potentials, and spectra wouldn't show it as it stands. Members can differ in their site and coverage, and their own records have the known errors."], "members": [{"member": "amorphous SiO₂ with 4.1 Si–CH₃ per nm²", "note": "1s of C in APTES (which has no bond to the surface), bonded to 2 H, C and Si; counted from free APTES's C bonded to 2 H, C and Si; its sort is unchecked against measurements", "r²SCAN": -0.65, "HSE06": -0.65, "PBEsol": -0.69}, {"member": "amorphous SiO₂ with 4.1 F per nm²", "note": "1s of C in APTES, bonded to 2 H, C and Si; counted from free APTES's C bonded to 2 H, C and Si; its sort is unchecked against measurements", "r²SCAN": 0.4, "HSE06": 0.41, "PBEsol": 0.33}, {"member": "amorphous SiO₂ with 4.1 OH per nm²", "note": "1s of C in APTES (which has no bond to the surface), bonded to 2 H, C and Si; counted from free APTES's C bonded to 2 H, C and Si; its sort is unchecked against measurements", "r²SCAN": 0.6, "HSE06": 0.61, "PBEsol": 0.55}, {"member": "dried amorphous SiO₂, with strained, exposed Si and 1.4 free OH per nm²", "note": "1s of C in APTES, bonded to 2 H, C and Si; counted from free APTES's C bonded to 2 H, C and Si; its sort is unchecked against measurements", "r²SCAN": 0.73, "HSE06": 0.74, "PBEsol": 0.66}], "agreement": {"margin": 0.1, "all methods": {"on_each_member's_sign": {"agree": 4, "disagree": 0}, "on_each_pair's_order": {"agree": 6, "disagree": 0}}, "HSE06 against r²SCAN": {"on_each_member's_sign": {"agree": 4, "disagree": 0}, "on_each_pair's_order": {"agree": 6, "disagree": 0}, "mean_difference": 0.0075, "mean_absolute_difference_as_percent_of_the_mean_size": 1.3, "mean_absolute_difference_in_changes_between_members_as_percent_of_their_mean_size": 0.7}, "PBEsol against r²SCAN": {"on_each_member's_sign": {"agree": 4, "disagree": 0}, "on_each_pair's_order": {"agree": 6, "disagree": 0}, "mean_difference": -0.0575, "mean_absolute_difference_as_percent_of_the_mean_size": 9.7, "mean_absolute_difference_in_changes_between_members_as_percent_of_their_mean_size": 2.5}}}, {"quantity": "shift from free APTES's C bonded to 2 H, N and C, in eV", "methods_and_checks": ["Plane-wave PAW DFT in VASP 6.6.1, as the difference of total energies with and without a core hole, corrected on a surface for the hole's periodic images. Each functional takes the same structure, which r²SCAN+rVV10 in our DFT code relaxed, mostly from a learned potential's proposal. Each element's binding energies are tied to one measured line, so the functionals' agreement on their size shows little, and it's their changes between members that test them. The runs have a frozen core, and on our test molecules r²SCAN's 2p shifts of Al, Si, P and S were on average 6 to 7% larger than all-electron PySCF's, by up to 0.6 eV, and some metals' were off by as large a share or more. A small shift whose initial- and final-state parts nearly cancel can be off by a larger one. A member with unlike atoms of an element gives the sort that its note names. Unless the quantity names an element, that atom can be of another element from one member to the next, as the one that binds comes first. Outside metals each face has its own zero, its vacuum level, so a change of binding energy between faces includes that of their potentials, and spectra wouldn't show it as it stands. Members can differ in their site and coverage, and their own records have the known errors."], "members": [{"member": "amorphous SiO₂ with 4.1 Si–CH₃ per nm²", "note": "1s of C in APTES (which has no bond to the surface), bonded to 2 H, N and C; counted from free APTES's C bonded to 2 H, N and C; its sort is unchecked against measurements", "r²SCAN": -0.99, "HSE06": -1.01, "PBEsol": -1.05}, {"member": "amorphous SiO₂ with 4.1 F per nm²", "note": "1s of C in APTES, bonded to 2 H, N and C; counted from free APTES's C bonded to 2 H, N and C; its sort is unchecked against measurements", "r²SCAN": 0.95, "HSE06": 0.99, "PBEsol": 0.86}, {"member": "amorphous SiO₂ with 4.1 OH per nm²", "note": "1s of C in APTES (which has no bond to the surface), bonded to 2 H, N and C; counted from free APTES's C bonded to 2 H, N and C; its sort is unchecked against measurements", "r²SCAN": 0.45, "HSE06": 0.45, "PBEsol": 0.39}, {"member": "dried amorphous SiO₂, with strained, exposed Si and 1.4 free OH per nm²", "note": "1s of C in APTES, bonded to 2 H, N and C; counted from free APTES's C bonded to 2 H, N and C; its sort is unchecked against measurements", "r²SCAN": 1.42, "HSE06": 1.47, "PBEsol": 1.34}], "agreement": {"margin": 0.1, "all methods": {"on_each_member's_sign": {"agree": 4, "disagree": 0}, "on_each_pair's_order": {"agree": 6, "disagree": 0}}, "HSE06 against r²SCAN": {"on_each_member's_sign": {"agree": 4, "disagree": 0}, "on_each_pair's_order": {"agree": 6, "disagree": 0}, "mean_difference": 0.0175, "mean_absolute_difference_as_percent_of_the_mean_size": 2.9, "mean_absolute_difference_in_changes_between_members_as_percent_of_their_mean_size": 3.2}, "PBEsol against r²SCAN": {"on_each_member's_sign": {"agree": 4, "disagree": 0}, "on_each_pair's_order": {"agree": 6, "disagree": 0}, "mean_difference": -0.0725, "mean_absolute_difference_as_percent_of_the_mean_size": 7.6, "mean_absolute_difference_in_changes_between_members_as_percent_of_their_mean_size": 1.4}}}, {"quantity": "shift from free APTES's C bonded to 2 H, O and C, in eV", "methods_and_checks": ["Plane-wave PAW DFT in VASP 6.6.1, as the difference of total energies with and without a core hole, corrected on a surface for the hole's periodic images. Each functional takes the same structure, which r²SCAN+rVV10 in our DFT code relaxed, mostly from a learned potential's proposal. Each element's binding energies are tied to one measured line, so the functionals' agreement on their size shows little, and it's their changes between members that test them. The runs have a frozen core, and on our test molecules r²SCAN's 2p shifts of Al, Si, P and S were on average 6 to 7% larger than all-electron PySCF's, by up to 0.6 eV, and some metals' were off by as large a share or more. A small shift whose initial- and final-state parts nearly cancel can be off by a larger one. A member with unlike atoms of an element gives the sort that its note names. Unless the quantity names an element, that atom can be of another element from one member to the next, as the one that binds comes first. Outside metals each face has its own zero, its vacuum level, so a change of binding energy between faces includes that of their potentials, and spectra wouldn't show it as it stands. Members can differ in their site and coverage, and their own records have the known errors."], "members": [{"member": "amorphous SiO₂ with 4.1 Si–CH₃ per nm²", "note": "1s of C in APTES (which has no bond to the surface), bonded to 2 H, O and C; counted from free APTES's C bonded to 2 H, O and C; its sort is unchecked against measurements", "r²SCAN": -0.3, "HSE06": -0.29, "PBEsol": -0.35}, {"member": "amorphous SiO₂ with 4.1 F per nm²", "note": "1s of C in APTES, bonded to 2 H, O and C; counted from free APTES's C bonded to 2 H, O and C; its sort is unchecked against measurements", "r²SCAN": 0.61, "HSE06": 0.63, "PBEsol": 0.56}, {"member": "amorphous SiO₂ with 4.1 OH per nm²", "note": "1s of C in APTES (which has no bond to the surface), bonded to 2 H, O and C; the mean of 1 at 0.03 and 2 at 0.61 in r²SCAN; counted from free APTES's C bonded to 2 H, O and C; its sort is unchecked against measurements", "r²SCAN": 0.41, "HSE06": 0.43, "PBEsol": 0.35}, {"member": "dried amorphous SiO₂, with strained, exposed Si and 1.4 free OH per nm²", "note": "1s of C in APTES, bonded to 2 H, O and C; counted from free APTES's C bonded to 2 H, O and C; its sort is unchecked against measurements", "r²SCAN": 0.75, "HSE06": 0.77, "PBEsol": 0.69}], "agreement": {"margin": 0.1, "all methods": {"on_each_member's_sign": {"agree": 4, "disagree": 0}, "on_each_pair's_order": {"agree": 6, "disagree": 0}}, "HSE06 against r²SCAN": {"on_each_member's_sign": {"agree": 4, "disagree": 0}, "on_each_pair's_order": {"agree": 6, "disagree": 0}, "mean_difference": 0.0175, "mean_absolute_difference_as_percent_of_the_mean_size": 3.4, "mean_absolute_difference_in_changes_between_members_as_percent_of_their_mean_size": 0.9}, "PBEsol against r²SCAN": {"on_each_member's_sign": {"agree": 4, "disagree": 0}, "on_each_pair's_order": {"agree": 6, "disagree": 0}, "mean_difference": -0.055, "mean_absolute_difference_as_percent_of_the_mean_size": 10.6, "mean_absolute_difference_in_changes_between_members_as_percent_of_their_mean_size": 1.2}}}, {"quantity": "shift from free APTES's C bonded to 2 H and 2 C, in eV", "methods_and_checks": ["Plane-wave PAW DFT in VASP 6.6.1, as the difference of total energies with and without a core hole, corrected on a surface for the hole's periodic images. Each functional takes the same structure, which r²SCAN+rVV10 in our DFT code relaxed, mostly from a learned potential's proposal. Each element's binding energies are tied to one measured line, so the functionals' agreement on their size shows little, and it's their changes between members that test them. The runs have a frozen core, and on our test molecules r²SCAN's 2p shifts of Al, Si, P and S were on average 6 to 7% larger than all-electron PySCF's, by up to 0.6 eV, and some metals' were off by as large a share or more. A small shift whose initial- and final-state parts nearly cancel can be off by a larger one. A member with unlike atoms of an element gives the sort that its note names. Unless the quantity names an element, that atom can be of another element from one member to the next, as the one that binds comes first. Outside metals each face has its own zero, its vacuum level, so a change of binding energy between faces includes that of their potentials, and spectra wouldn't show it as it stands. Members can differ in their site and coverage, and their own records have the known errors."], "members": [{"member": "amorphous SiO₂ with 4.1 Si–CH₃ per nm²", "note": "1s of C in APTES (which has no bond to the surface), bonded to 2 H and 2 C; counted from free APTES's C bonded to 2 H and 2 C; its sort is unchecked against measurements", "r²SCAN": -0.95, "HSE06": -0.96, "PBEsol": -1.01}, {"member": "amorphous SiO₂ with 4.1 F per nm²", "note": "1s of C in APTES, bonded to 2 H and 2 C; counted from free APTES's C bonded to 2 H and 2 C; its sort is unchecked against measurements", "r²SCAN": 0.53, "HSE06": 0.54, "PBEsol": 0.44}, {"member": "amorphous SiO₂ with 4.1 OH per nm²", "note": "1s of C in APTES (which has no bond to the surface), bonded to 2 H and 2 C; counted from free APTES's C bonded to 2 H and 2 C; its sort is unchecked against measurements", "r²SCAN": 0.46, "HSE06": 0.46, "PBEsol": 0.4}, {"member": "dried amorphous SiO₂, with strained, exposed Si and 1.4 free OH per nm²", "note": "1s of C in APTES, bonded to 2 H and 2 C; counted from free APTES's C bonded to 2 H and 2 C; its sort is unchecked against measurements", "r²SCAN": 0.86, "HSE06": 0.87, "PBEsol": 0.76}], "agreement": {"margin": 0.1, "all methods": {"on_each_member's_sign": {"agree": 4, "disagree": 0}, "on_each_pair's_order": {"agree": 5, "disagree": 0, "too_close_to_tell": 1}}, "HSE06 against r²SCAN": {"on_each_member's_sign": {"agree": 4, "disagree": 0}, "on_each_pair's_order": {"agree": 5, "disagree": 0, "too_close_to_tell": 1}, "mean_difference": 0.0025, "mean_absolute_difference_as_percent_of_the_mean_size": 1.1, "mean_absolute_difference_in_changes_between_members_as_percent_of_their_mean_size": 1.3}, "PBEsol against r²SCAN": {"on_each_member's_sign": {"agree": 4, "disagree": 0}, "on_each_pair's_order": {"agree": 5, "disagree": 0, "too_close_to_tell": 1}, "mean_difference": -0.0775, "mean_absolute_difference_as_percent_of_the_mean_size": 11.1, "mean_absolute_difference_in_changes_between_members_as_percent_of_their_mean_size": 2.7}}}, {"quantity": "shift from free APTES's C bonded to 3 H and C, in eV", "methods_and_checks": ["Plane-wave PAW DFT in VASP 6.6.1, as the difference of total energies with and without a core hole, corrected on a surface for the hole's periodic images. Each functional takes the same structure, which r²SCAN+rVV10 in our DFT code relaxed, mostly from a learned potential's proposal. Each element's binding energies are tied to one measured line, so the functionals' agreement on their size shows little, and it's their changes between members that test them. The runs have a frozen core, and on our test molecules r²SCAN's 2p shifts of Al, Si, P and S were on average 6 to 7% larger than all-electron PySCF's, by up to 0.6 eV, and some metals' were off by as large a share or more. A small shift whose initial- and final-state parts nearly cancel can be off by a larger one. A member with unlike atoms of an element gives the sort that its note names. Unless the quantity names an element, that atom can be of another element from one member to the next, as the one that binds comes first. Outside metals each face has its own zero, its vacuum level, so a change of binding energy between faces includes that of their potentials, and spectra wouldn't show it as it stands. Members can differ in their site and coverage, and their own records have the known errors."], "members": [{"member": "amorphous SiO₂ with 4.1 Si–CH₃ per nm²", "note": "1s of C in APTES (which has no bond to the surface), bonded to 3 H and C; the mean of 1 at -0.71 and 2 at -0.20 in r²SCAN; counted from free APTES's C bonded to 3 H and C; its sort is unchecked against measurements", "r²SCAN": -0.37, "HSE06": -0.36, "PBEsol": -0.42}, {"member": "amorphous SiO₂ with 4.1 F per nm²", "note": "1s of C in APTES, bonded to 3 H and C; counted from free APTES's C bonded to 3 H and C; its sort is unchecked against measurements", "r²SCAN": 0.63, "HSE06": 0.64, "PBEsol": 0.58}, {"member": "amorphous SiO₂ with 4.1 OH per nm²", "note": "1s of C in APTES (which has no bond to the surface), bonded to 3 H and C; the mean of 2 at -0.14 and 1 at 0.86 in r²SCAN; counted from free APTES's C bonded to 3 H and C; its sort is unchecked against measurements", "r²SCAN": 0.19, "HSE06": 0.2, "PBEsol": 0.12}, {"member": "dried amorphous SiO₂, with strained, exposed Si and 1.4 free OH per nm²", "note": "1s of C in APTES, bonded to 3 H and C; counted from free APTES's C bonded to 3 H and C; its sort is unchecked against measurements", "r²SCAN": 0.63, "HSE06": 0.65, "PBEsol": 0.58}], "agreement": {"margin": 0.1, "all methods": {"on_each_member's_sign": {"agree": 4, "disagree": 0}, "on_each_pair's_order": {"agree": 5, "disagree": 0, "too_close_to_tell": 1}}, "HSE06 against r²SCAN": {"on_each_member's_sign": {"agree": 4, "disagree": 0}, "on_each_pair's_order": {"agree": 5, "disagree": 0, "too_close_to_tell": 1}, "mean_difference": 0.0125, "mean_absolute_difference_as_percent_of_the_mean_size": 2.7, "mean_absolute_difference_in_changes_between_members_as_percent_of_their_mean_size": 0.9}, "PBEsol against r²SCAN": {"on_each_member's_sign": {"agree": 4, "disagree": 0}, "on_each_pair's_order": {"agree": 5, "disagree": 0, "too_close_to_tell": 1}, "mean_difference": -0.055, "mean_absolute_difference_as_percent_of_the_mean_size": 12.1, "mean_absolute_difference_in_changes_between_members_as_percent_of_their_mean_size": 1.7}}}, {"quantity": "shift from the substrate's own line, of a surface atom that the species has changed, in eV", "methods_and_checks": ["Plane-wave PAW DFT in VASP 6.6.1, as the difference of total energies with and without a core hole, corrected on a surface for the hole's periodic images. Each functional takes the same structure, which r²SCAN+rVV10 in our DFT code relaxed, mostly from a learned potential's proposal. Each element's binding energies are tied to one measured line, so the functionals' agreement on their size shows little, and it's their changes between members that test them. The runs have a frozen core, and on our test molecules r²SCAN's 2p shifts of Al, Si, P and S were on average 6 to 7% larger than all-electron PySCF's, by up to 0.6 eV, and some metals' were off by as large a share or more. A small shift whose initial- and final-state parts nearly cancel can be off by a larger one. A member with unlike atoms of an element gives the sort that its note names. Unless the quantity names an element, that atom can be of another element from one member to the next, as the one that binds comes first. Outside metals each face has its own zero, its vacuum level, so a change of binding energy between faces includes that of their potentials, and spectra wouldn't show it as it stands. Members can differ in their site and coverage, and their own records have the known errors."], "members": [{"member": "amorphous SiO₂ with 4.1 F per nm²", "note": "2p3/2 of surface Si bonded to 4 O, and to N of the species; its sort is unchecked against measurements", "r²SCAN": -0.24, "HSE06": -0.22, "PBEsol": -0.26}, {"member": "dried amorphous SiO₂, with strained, exposed Si and 1.4 free OH per nm²", "note": "2p3/2 of surface Si bonded to 4 O, and to N of the species; its sort is unchecked against measurements", "r²SCAN": 0.34, "HSE06": 0.38, "PBEsol": 0.31}], "agreement": {"margin": 0.1, "all methods": {"on_each_member's_sign": {"agree": 2, "disagree": 0}, "on_each_pair's_order": {"agree": 1, "disagree": 0}}, "HSE06 against r²SCAN": {"on_each_member's_sign": {"agree": 2, "disagree": 0}, "on_each_pair's_order": {"agree": 1, "disagree": 0}, "mean_difference": 0.03, "mean_absolute_difference_as_percent_of_the_mean_size": 10.3, "mean_absolute_difference_in_changes_between_members_as_percent_of_their_mean_size": 3.4}, "PBEsol against r²SCAN": {"on_each_member's_sign": {"agree": 2, "disagree": 0}, "on_each_pair's_order": {"agree": 1, "disagree": 0}, "mean_difference": -0.025, "mean_absolute_difference_as_percent_of_the_mean_size": 8.6, "mean_absolute_difference_in_changes_between_members_as_percent_of_their_mean_size": 1.7}}}]}